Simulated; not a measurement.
{"series": "Capture at the levels of Au_Ga in β-Ga₂O₃", "what_changes": "the charge", "about": "These values are gathered from the members' own records, and the series may have further members that aren't given here. A pair of members is compared in the methods that have both. The methods disagree on it if two put it in opposite orders, each by more than any stated margin, and it's otherwise too close to tell if one is within that margin. Signs are counted likewise. A percentage is null where the mean size is within the margin. Agreement between methods doesn't show that they're right.", "quantities": [{"quantity": "the level above the valence band, in eV", "methods_and_checks": ["DFT, in supercells of 120 to 224 sites, with the screened hybrid HSE06, r²SCAN with 1/ε∞ of exact exchange (DD-r²SCAN), the middle-range hybrid HISS and plain r²SCAN. Each has its own band edges and its own curves, along the line between the two charges' minima. A small v is a vacancy. HSE06's levels passed their lab check, missing 55 measured ones, mostly in Si, Ge and GaN, by 0.13 eV on average (10% of the gap), while HISS's and r²SCAN's failed it. HSE06's differences within a host missed by 0.14 eV, nearly their own mean size, its only three in oxides were about 0.4 eV too shallow, and no gate oxide or silicon nitride was checked."], "members": [{"member": "(+2/+1)", "note": "It lies on site 2 of Ga's 2 kinds (6 O at a mean 2.00 Å in the crystal).", "HSE06": 1.39, "DD-r²SCAN": 1.9, "HISS": 1.86, "r²SCAN": 0.67}, {"member": "(+1/0)", "note": "It lies on site 2 of Ga's 2 kinds (6 O at a mean 2.00 Å in the crystal).", "HSE06": 1.99, "DD-r²SCAN": 2.59, "HISS": 2.42, "r²SCAN": 1.38}, {"member": "(0/-1)", "note": "It lies on site 2 of Ga's 2 kinds (6 O at a mean 2.00 Å in the crystal).", "HSE06": 3.22, "DD-r²SCAN": 3.75, "HISS": 3.79, "r²SCAN": 2.42}, {"member": "(-1/-2)", "note": "It lies on site 2 of Ga's 2 kinds (6 O at a mean 2.00 Å in the crystal). Its own record has further notes. In Au_Ga(-2), Au has left its site.", "HSE06": 3.61, "DD-r²SCAN": 4.37, "HISS": 4.4, "r²SCAN": 2.71}], "agreement": {"margin": 0.03, "all methods": {"on_each_member's_sign": {"agree": 4, "disagree": 0}, "on_each_pair's_order": {"agree": 6, "disagree": 0}}, "DD-r²SCAN against HSE06": {"on_each_member's_sign": {"agree": 4, "disagree": 0}, "on_each_pair's_order": {"agree": 6, "disagree": 0}, "mean_difference": 0.6, "mean_absolute_difference_as_percent_of_the_mean_size": 23.5, "mean_absolute_difference_in_changes_between_members_as_percent_of_their_mean_size": 10.4}, "HISS against HSE06": {"on_each_member's_sign": {"agree": 4, "disagree": 0}, "on_each_pair's_order": {"agree": 6, "disagree": 0}, "mean_difference": 0.565, "mean_absolute_difference_as_percent_of_the_mean_size": 22.1, "mean_absolute_difference_in_changes_between_members_as_percent_of_their_mean_size": 15.0}, "r²SCAN against HSE06": {"on_each_member's_sign": {"agree": 4, "disagree": 0}, "on_each_pair's_order": {"agree": 6, "disagree": 0}, "mean_difference": -0.758, "mean_absolute_difference_as_percent_of_the_mean_size": 29.7, "mean_absolute_difference_in_changes_between_members_as_percent_of_their_mean_size": 12.0}}}, {"quantity": "the mean of the two charges' relaxation energies, in eV", "methods_and_checks": ["DFT, in supercells of 120 to 224 sites, with the screened hybrid HSE06, r²SCAN with 1/ε∞ of exact exchange (DD-r²SCAN), the middle-range hybrid HISS and plain r²SCAN. Each has its own band edges and its own curves, along the line between the two charges' minima. A small v is a vacancy. These missed their lab check: 20 in HSE06, mostly in GaN, were too large by 0.17 eV on average (53% of their mean), as an offset and not a factor, though changes within a host were good to 28%."], "members": [{"member": "(+2/+1)", "note": "It lies on site 2 of Ga's 2 kinds (6 O at a mean 2.00 Å in the crystal).", "HSE06": 1.29, "DD-r²SCAN": 1.38, "HISS": 1.45, "r²SCAN": 1.09}, {"member": "(+1/0)", "note": "It lies on site 2 of Ga's 2 kinds (6 O at a mean 2.00 Å in the crystal).", "HSE06": 1.16, "HISS": 1.28, "r²SCAN": 1.04}, {"member": "(0/-1)", "note": "It lies on site 2 of Ga's 2 kinds (6 O at a mean 2.00 Å in the crystal).", "DD-r²SCAN": 1.44, "HISS": 1.53, "r²SCAN": 1.19}, {"member": "(-1/-2)", "note": "It lies on site 2 of Ga's 2 kinds (6 O at a mean 2.00 Å in the crystal). Its own record has further notes. In Au_Ga(-2), Au has left its site. r²SCAN's rests on an extended curve.", "HSE06": 1.77, "DD-r²SCAN": 1.88, "HISS": 1.94, "r²SCAN": 1.57}]}, {"quantity": "the classical barrier to capturing an electron, in eV, where the level is in the gap and the curves give one under 2.5", "methods_and_checks": ["DFT, in supercells of 120 to 224 sites, with the screened hybrid HSE06, r²SCAN with 1/ε∞ of exact exchange (DD-r²SCAN), the middle-range hybrid HISS and plain r²SCAN. Each has its own band edges and its own curves, along the line between the two charges' minima. A small v is a vacancy. These missed their lab check: half of 16 in HSE06 were 0.12 to 2.3 eV where the measured activation energy is under 0.09, so a high one doesn't show that the real capture is slow."], "members": [{"member": "(+2/+1)", "note": "It lies on site 2 of Ga's 2 kinds (6 O at a mean 2.00 Å in the crystal). HSE06's, DD-r²SCAN's, HISS's and r²SCAN's rest on an extended curve."}, {"member": "(+1/0)", "note": "It lies on site 2 of Ga's 2 kinds (6 O at a mean 2.00 Å in the crystal). DD-r²SCAN's and HISS's rest on an extended curve.", "r²SCAN": 0.06}, {"member": "(0/-1)", "note": "It lies on site 2 of Ga's 2 kinds (6 O at a mean 2.00 Å in the crystal).", "HSE06": 0.03, "DD-r²SCAN": 0.02, "HISS": 0.0, "r²SCAN": 0.08}, {"member": "(-1/-2)", "note": "It lies on site 2 of Ga's 2 kinds (6 O at a mean 2.00 Å in the crystal). Its own record has further notes. In Au_Ga(-2), Au has left its site."}]}, {"quantity": "the classical barrier to capturing a hole, in eV, where the level is in the gap and the curves give one under 2.5", "methods_and_checks": ["DFT, in supercells of 120 to 224 sites, with the screened hybrid HSE06, r²SCAN with 1/ε∞ of exact exchange (DD-r²SCAN), the middle-range hybrid HISS and plain r²SCAN. Each has its own band edges and its own curves, along the line between the two charges' minima. A small v is a vacancy. These missed their lab check: half of 16 in HSE06 were 0.12 to 2.3 eV where the measured activation energy is under 0.09, so a high one doesn't show that the real capture is slow."], "members": [{"member": "(+2/+1)", "note": "It lies on site 2 of Ga's 2 kinds (6 O at a mean 2.00 Å in the crystal).", "HSE06": 0.0, "DD-r²SCAN": 0.06, "HISS": 0.03, "r²SCAN": 0.04}, {"member": "(+1/0)", "note": "It lies on site 2 of Ga's 2 kinds (6 O at a mean 2.00 Å in the crystal). HSE06's and r²SCAN's rest on an extended curve.", "r²SCAN": 0.05}, {"member": "(0/-1)", "note": "It lies on site 2 of Ga's 2 kinds (6 O at a mean 2.00 Å in the crystal). DD-r²SCAN's and HISS's rest on an extended curve."}, {"member": "(-1/-2)", "note": "It lies on site 2 of Ga's 2 kinds (6 O at a mean 2.00 Å in the crystal). Its own record has further notes. In Au_Ga(-2), Au has left its site."}]}]}